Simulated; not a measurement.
{"formula": "HoCrTeO6", "space_group": "P-31c", "property": "Raman spectrum", "method": {"name": "harmonic modes at Γ, from force constants by displacements in r²SCAN+U, and Raman tensors by perturbation theory in PBEsol, with Placzek's formula for a powder's areas at 532 nm and 300 K, off resonance", "program": "Our DFT code, with our own scripts for the modes, their symmetries and their areas", "known_error": "In our tests on 11 magnets with a gap, ten of them with a U, half of 62 measured Raman lines were met within 1.2%, and nine in ten within 3.8%."}, "notes": ["Strongest means of largest area. Widths aren't calculated, and a narrow line may stand taller.", "At third order our DFT code takes a magnet only in a GGA without a U, whose gap is usually far too narrow, and the response may then be several times too large. So the lines' areas, the permittivity and any longitudinal frequency are unsettled, and nothing that rests on them counts as a value.", "Only a few kinds of bond are examined in naming a mode's motion, so it may also stretch others.", "The magnetic order has less symmetry than the atoms, and the modes are averaged over its domains, so any splitting that it causes is left out.", "Scattering by magnons is left out.", "Our tests of these vibrations against measurement had no crystal with a partly filled 4f shell in the core.", "The values leave out spin–orbit coupling.", "The remaining notes are on the crystal's structure and ground state.", "Ho is calculated as trivalent, with its 4f electrons held in the core, so their moment and levels are left out. Its PAW file is pslibrary's, regenerated with an added f projector that was set by agreement with VASP.", "In our tests on oxides, the gap in r²SCAN with a U missed measured ones by 0.5 eV on average, and was about as often too wide as too narrow.", "The ground state's values with spin–orbit coupling are our DFT code's without it, plus the changes that VASP finds in r²SCAN+U, since our DFT code can't add it with our PAW files that hold 4f electrons in the core.", "r²SCAN+U can choose the wrong magnetic order, or give one to a crystal that really has none."], "caution": "Some of these results are doubtful; see the notes after them.", "structure": {"cell": {"a": 5.113, "c": 9.656}, "sites": [["Ho", "2b", 0, 0, 0], ["Cr", "2c", "1/3", "2/3", 0.25], ["Te", "2d", "2/3", "1/3", 0.25], ["O", "12i", 0.009, 0.3642, 0.6395]], "relaxed_in": "r²SCAN+U (U = 1 eV on Cr)", "starting_structure": "a calculated one from the Materials Project"}, "values": {"lines_allowed_by_symmetry": 11, "strongest_line_cm-1": null, "strongest_line_percent_of_area": null, "strongest_line_efficiency_1e-9_per_cm_per_sr": null, "total_efficiency_1e-9_per_cm_per_sr": null, "lines": [{"frequency_cm-1": 112, "symmetry": "Eg", "area_percent_of_strongest": null, "kinetic_energy_and_motion": "Te 49%, O 32%, Cr 19%"}, {"frequency_cm-1": 268, "symmetry": "Eg", "area_percent_of_strongest": null, "kinetic_energy_and_motion": "O 95%"}, {"frequency_cm-1": 354, "symmetry": "Eg", "area_percent_of_strongest": null, "kinetic_energy_and_motion": "O 78%, Te 21%"}, {"frequency_cm-1": 386, "symmetry": "Eg", "area_percent_of_strongest": null, "kinetic_energy_and_motion": "Cr 63%, O 19%, Te 18%"}, {"frequency_cm-1": 388, "symmetry": "A1g", "area_percent_of_strongest": null, "kinetic_energy_and_motion": "O 100%"}, {"frequency_cm-1": 489, "symmetry": "Eg", "area_percent_of_strongest": null, "kinetic_energy_and_motion": "O 89%; stretches Cr–O"}, {"frequency_cm-1": 512, "symmetry": "Eg", "area_percent_of_strongest": null, "kinetic_energy_and_motion": "O 95%; stretches Cr–O"}, {"frequency_cm-1": 587, "symmetry": "A1g", "area_percent_of_strongest": null, "kinetic_energy_and_motion": "O 100%; stretches Cr–O"}, {"frequency_cm-1": 611, "symmetry": "Eg", "area_percent_of_strongest": null, "kinetic_energy_and_motion": "O 98%; stretches Te–O"}, {"frequency_cm-1": 682, "symmetry": "Eg", "area_percent_of_strongest": null, "kinetic_energy_and_motion": "O 94%; stretches Te–O"}, {"frequency_cm-1": 722, "symmetry": "A1g", "area_percent_of_strongest": null, "kinetic_energy_and_motion": "O 100%; stretches Te–O"}], "optical_modes_by_where_symmetry_allows_them": {"Raman": "3A1g + 8Eg", "infrared": "5A2u + 9Eu", "neither Raman nor infrared": "4A1u + 5A2g"}, "mean_electronic_permittivity_in_PBEsol": null}, "ground_state": {"method": "r²SCAN+U", "program": "our DFT code", "energy_above_hull_meV_per_atom": 0, "magnetic_order_without_4f_moments": "antiferromagnetic"}, "notes_on_the_results": {"notes": ["By the unsettled areas, the line of largest area, at 587 cm⁻¹ and of symmetry A1g, has an efficiency of 2767 × 10⁻⁹ per cm and steradian, and 50% of the area of all the lines. Together, they have 5508 × 10⁻⁹ per cm and steradian.", "The line at 722 cm⁻¹ is 71% as strong as the strongest, so the calculation's error could make them change places.", "In the vibration at 587 cm⁻¹, with the largest move of an atom taken as 0.1 Å, the first-order changes of length include +0.04 Å for Te–O (1.93 Å long), −0.10 Å for Cr–O (1.99 Å long) and +0.03 Å for Ho–O (2.28 Å long).", "With a least direct gap of only 1.78 eV in PBEsol, the Raman strengths are rough, and in our test a gap of 1.2 eV gave ZnO the wrong strongest line. They grow fast as a gap narrows, so any error in the gap shows in them, and a laser of 2.33 eV that is near the real gap, or above it, gives other strengths, by resonance.", "A separate calculation of its harmonic spectrum, by frozen waves, found no imaginary mode at its own wavevectors.", "The remaining notes are on the crystal's structure and ground state.", "Learned potentials relaxed some other structures of this formula and put them higher, and DFT didn't calculate them, so one may still be lower."]}, "run_times": {"this_property": ["Our DFT code, r²SCAN+U finite-difference Γ-point phonons with their ground state (36 atoms, 24 k-points, spin-polarised): 38 min on 16 vCPUs (Intel Xeon).", "Our DFT code, PBEsol single point (36 atoms, 24 k-points, spin-polarised): 79 s on 4 vCPUs (Intel Xeon).", "Our DFT code, PBEsol single point (36 atoms, 90 k-points, spin-polarised): 57 s on 16 vCPUs (Intel Xeon).", "Our DFT code, PBEsol DFPT Raman tensors and χ⁽²⁾ with their ground state (36 atoms, 45 k-points, 96-point k-mesh for the field's response in a reduced basis, spin-polarised): 56 min on 32 vCPUs (Intel Xeon).", "Our DFT code, PBEsol single point with band energies, 2 runs (36 atoms, 90 k-points, spin-polarised): 62 s (bands at 10 k-points) and 70 s (bands at 47 k-points) on 16 vCPUs (Intel Xeon).", "Together these used 41 vCPU-hours."]}}